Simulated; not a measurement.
{"formula": "Na2AgBi", "space_group": "Cmcm", "property": "effective masses", "method": {"name": "r²SCAN+rVV10 without spin–orbit coupling or phonons, as the bare bands' conductivity masses, averaged over each edge's carriers at 300 K", "program": "The DFT code and BoltzTraP2 26.3.1", "known_error": "Without spin–orbit coupling, masses in compounds of Tl, Pb, Bi, Po or At can be far off, and in our tests on two lead chalcogenides were about four times the measured ones or more."}, "notes": ["A carrier's mass is the harmonic mean over directions.", "The distance to the next band is the least at one k-point, among the states within 0.1 eV of the edge.", "Spin–orbit coupling on its heavy atoms can change the masses markedly.", "Coordinates of k are in the reciprocal axes of the conventional cell.", "The remaining notes are on the crystal's structure and ground state.", "With spin–orbit coupling a gap in r²SCAN+rVV10 is usually too narrow, so it needn't be nearer the real one than the gap without."], "caution": "The crystal's structure or ground state is in some doubt; see the notes after the results.", "structure": {"cell": {"a": 9.31, "b": 8, "c": 5.753}, "sites": [["Na", "8g", 0.1799, 0.3461, 0.25], ["Ag", "4a", 0, 0, 0], ["Bi", "4c", 0, 0.701, 0.25]], "relaxed_in": "r²SCAN+rVV10", "starting_structure": "a calculated one, made by putting other elements into a structure from the Materials Project or the Crystallography Open Database and relaxing it with the learned potential PET-OMat"}, "values": {"electron_mass_mₑ": 0.23, "electron_masses_by_direction_mₑ": {"along b": 0.16, "along a": 0.26, "along c": 0.34}, "electron_density_of_states_mass_mₑ": 0.34, "effective_density_of_conduction_states_at_300_K_per_cm3": 4.9e+18, "conduction_bottom_at": "near k = (0.14, 0, 0)", "distance_to_the_next_conduction_band_eV": 0.12, "hole_mass_mₑ": 0.49, "hole_masses_by_direction_mₑ": {"along a": 0.35, "along c": 0.4, "along b": 1.3}, "hole_density_of_states_mass_mₑ": 0.55, "effective_density_of_valence_states_at_300_K_per_cm3": 1e+19, "valence_top_at": "zone-boundary point k = (1, 0, 0)", "distance_to_the_next_valence_band_eV": 0.21}, "ground_state": {"method": "r²SCAN+rVV10", "program": "dft", "energy_above_hull_meV_per_atom": 10, "magnetic_order": "none"}, "notes_on_the_results": {"notes": ["The remaining notes are on the crystal's structure and ground state.", "Learned potentials relaxed some other structures of this formula and put them higher, and DFT didn't calculate them, so one may still be lower.", "At its size, the gap in r²SCAN+rVV10 is typically 20 to 40% too narrow, by our tests, and can be under half the real one."]}, "run_times": {"this_property": ["r²SCAN+rVV10 single point with band energies (8 atoms, 96 k-points, bands at 48 k-points): 12 s on 4 vCPUs (Intel Xeon).", "r²SCAN+rVV10 single point with band energies, 5 runs (8 atoms, 96 k-points): from 5 s (bands at 248 k-points) to 17 s (bands at 320 k-points) on 16 vCPUs, summing to 47 s.", "BoltzTraP2, band interpolation and Boltzmann transport (8 atoms, 5 bands, 764 irreducible k-points): 20 s on 4 vCPUs (AMD EPYC).", "Together these used 15 vCPU-minutes."]}}